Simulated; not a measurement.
{"material": "CoAl(110) on Si-ended CoSi(111) (FeSi structure)", "family": "metal films on silicides and a germanide", "design": {"metal": "CoAl(110)", "substrate": "CoSi(111):Si"}, "interface": "CoAl(110) on Si-ended CoSi(111) (FeSi structure)", "metal_structure": "caesium chloride", "model": "A clean film on a clean face, at 0 K. It is strained to a common cell with at least six of its atoms to a layer, and never to a smaller one or a multiple of that, even where the two lattices match, so it usually meets the face at many different sites. The work of adhesion is the work to part them, or twice the metal's surface energy if that is less. The contact angle follows from it by the Young–Dupré equation.", "method": "r²SCAN+rVV10 with PAW at 450 eV, in the DFT code. The learned potential PET-MAD searched for the face's reconstruction and the film's placing, and DFT relaxed the lowest that it found, with the ceramic's lower half held and the film's outer layers rigid. There is no dipole correction. Each material's crystal and surface energy, and an insulator's band edges, were calculated once beforehand, and aren't among this design's timed runs.", "check_against_measurements": {"summary": "No measurement of wetting was found for these crystals, so the values are unchecked. On insulating oxides and halides, the same method's changes were 0.73 J/m² off, against 0.84 for predicting none.", "properties": {}}, "warnings": ["This face's ending names its highest atoms, or an ionic crystal's highest cation, which needn't make up its whole outer plane.", "The film is perfectly ordered, and none of its elements is let gather at a face. Its contact angle is only formal."], "caution": "Some of these results are doubtful; see the notes after them.", "work_of_adhesion_J_per_m2": 3.59, "work_to_part_J_per_m2": 3.59, "work_to_part_before_sides_relax_J_per_m2": 4.58, "work_to_part_by_PET_MAD_J_per_m2": 3.04, "given_back_as_sides_relax_J_per_m2": {"film": 0.66, "ceramic": 0.33}, "contact_angle_degrees": 70, "metal_surface_energy_J_per_m2": 2.67, "ceramic_surface_energy_mean_of_both_faces_J_per_m2": 2.83, "first_layer_above_highest_ceramic_atom_angstrom": 1.48, "first_layer_to_nearest_ceramic_atom": {"Al–Co": {"least_angstrom": 2.36, "mean_angstrom": 2.56, "film_atoms": 12, "film_atoms_near_the_least": 10, "near_means_within_angstrom": 0.35}, "Al–Si": {"least_angstrom": 2.25, "mean_angstrom": 2.81, "film_atoms": 12, "film_atoms_near_the_least": 4, "near_means_within_angstrom": 0.35}, "Co–Co": {"least_angstrom": 2.35, "mean_angstrom": 2.57, "film_atoms": 12, "film_atoms_near_the_least": 9, "near_means_within_angstrom": 0.35}, "Co–Si": {"least_angstrom": 2.12, "mean_angstrom": 2.51, "film_atoms": 12, "film_atoms_near_the_least": 8, "near_means_within_angstrom": 0.35}}, "in_the_top_angstrom_of_a_cell_of_the_bare_face": "1 Si and 3 Co", "area_angstrom2": 132.7, "film_principal_strains": [0.0353, -0.0491], "angle_as_laid_between_film_shortest_in_plane_bond_and_face_shortest_repeat_degrees": 27.0, "k_mesh": [3, 2, 1], "crystals": ["CoSi is indexed in P213, with a = 4.376 Å, as DFT relaxed it. It started from the Crystallography Open Database's entry 1010036, which PET-MAD relaxed first.", "CoAl is indexed in Pm-3m, with a = 2.818 Å, as DFT relaxed it. It started from the Materials Project's entry mp-284, which PET-MAD relaxed first."], "structure_relaxed_by_PET_MAD": {"cell_angstrom": [[9.282, 5.359, 0.0], [-6.188, 10.718, 0.0], [0.0, 0.0, 28.132]], "elements": ["Co", "Co", "Co", "Co", "Si", "Si", "Si", "Si", "Si", "Si", "Si", "Si", "Si", "Si", "Si", "Si", "Co", "Co", "Co", "Co", "Co", "Co", "Co", "Co", "Co", "Co", "Co", "Co", "Si", "Si", "Si", "Si", "Co", "Co", "Co", "Co", "Si", "Si", "Si", "Si", "Si", "Si", "Si", "Si", "Si", "Si", "Si", "Si", "Co", "Co", "Co", "Co", "Co", "Co", "Co", "Co", "Co", "Co", "Co", "Co", "Si", "Si", "Si", "Si", "Co", "Co", "Co", "Co", "Si", "Si", "Si", "Si", "Si", "Si", "Si", "Si", "Si", "Si", "Si", "Si", "Co", "Co", "Co", "Co", "Co", "Co", "Co", "Co", "Co", "Co", "Co", "Co", "Si", "Si", "Si", "Si", "Co", "Co", "Co", "Co", "Si", "Si", "Si", "Si", "Si", "Si", "Si", "Si", "Si", "Si", "Si", "Si", "Co", "Co", "Co", "Co", "Co", "Co", "Co", "Co", "Co", "Co", "Co", "Co", "Si", "Si", "Si", "Si", "Al", "Al", "Al", "Al", "Al", "Al", "Al", "Al", "Al", "Al", "Al", "Al", "Co", "Co", "Co", "Co", "Co", "Co", "Co", "Co", "Co", "Co", "Co", "Co", "Al", "Al", "Al", "Al", "Al", "Al", "Al", "Al", "Al", "Al", "Al", "Al", "Co", "Co", "Co", "Co", "Co", "Co", "Co", "Co", "Co", "Co", "Co", "Co", "Al", "Al", "Al", "Al", "Al", "Al", "Al", "Al", "Al", "Al", "Al", "Al", "Co", "Co", "Co", "Co", "Co", "Co", "Co", "Co", "Co", "Co", "Co", "Co", "Al", "Al", "Al", "Al", "Al", "Al", "Al", "Al", "Al", "Al", "Al", "Al", "Co", "Co", "Co", "Co", "Co", "Co", "Co", "Co", "Co", "Co", "Co", "Co"], "positions_angstrom": [[3.093, 8.931, 5.5], [-3.095, 8.931, 5.5], [-0.001, 14.29, 5.5], [-0.001, 3.572, 5.5], [0.61, 5.624, 5.999], [3.705, 10.983, 5.999], [-2.484, 10.983, 5.999], [6.799, 5.624, 5.999], [1.01, 8.434, 5.998], [4.104, 13.793, 5.998], [4.104, 3.075, 5.998], [7.198, 8.434, 5.998], [-1.623, 7.375, 5.998], [1.471, 12.734, 5.998], [1.471, 2.016, 5.998], [4.565, 7.375, 5.998], [2.399, 6.751, 6.777], [-3.79, 6.751, 6.777], [-0.695, 12.11, 6.777], [-0.695, 1.392, 6.777], [5.328, 9.419, 6.777], [-0.86, 9.419, 6.777], [2.234, 14.778, 6.777], [2.234, 4.06, 6.777], [1.554, 10.622, 6.778], [-4.635, 10.622, 6.778], [4.648, 5.263, 6.778], [-1.54, 5.263, 6.778], [3.093, 8.931, 7.635], [-3.095, 8.931, 7.635], [-0.001, 14.29, 7.635], [-0.001, 3.572, 7.635], [-0.001, 7.145, 7.872], [3.094, 12.504, 7.872], [-3.095, 12.504, 7.872], [6.188, 7.145, 7.872], [0.58, 9.276, 8.521], [3.674, 14.635, 8.521], [3.674, 3.917, 8.521], [6.769, 9.276, 8.521], [-2.137, 6.582, 8.521], [0.957, 11.942, 8.521], [0.957, 1.223, 8.521], [4.052, 6.582, 8.521], [1.555, 5.576, 8.521], [4.649, 10.935, 8.521], [-1.539, 10.935, 8.521], [7.743, 5.576, 8.521], [2.446, 10.347, 9.318], [-3.742, 10.347, 9.318], [5.541, 4.988, 9.318], [-0.648, 4.988, 9.318], [2.192, 7.663, 9.318], [-3.996, 7.663, 9.318], [-0.902, 13.022, 9.318], [-0.902, 2.304, 9.318], [4.643, 8.785, 9.318], [-1.545, 8.785, 9.318], [1.549, 14.144, 9.318], [1.549, 3.426, 9.318], [0.0, 7.146, 10.128], [3.094, 12.505, 10.128], [3.094, 1.786, 10.128], [6.188, 7.146, 10.128], [-3.094, 5.359, 10.363], [0.0, 10.718, 10.363], [0.0, 0.0, 10.363], [3.094, 5.359, 10.363], [3.688, 7.455, 11.07], [-2.509, 7.458, 11.064], [0.576, 12.852, 11.071], [0.588, 2.099, 11.079], [4.064, 10.16, 11.071], [-2.116, 10.178, 11.07], [7.163, 4.837, 11.078], [0.98, 4.79, 11.073], [1.532, 9.158, 11.056], [-4.636, 9.163, 11.074], [4.622, 3.81, 11.081], [-1.578, 3.786, 11.076], [-0.658, 8.547, 11.799], [2.451, 13.948, 11.819], [2.444, 3.168, 11.869], [5.518, 8.532, 11.873], [-0.895, 5.854, 11.826], [2.201, 11.251, 11.823], [-3.965, 11.235, 11.877], [5.295, 5.894, 11.868], [1.549, 6.985, 11.814], [4.644, 12.36, 11.827], [-1.556, 12.385, 11.851], [7.716, 7.019, 11.879], [-3.145, 5.305, 12.665], [-0.018, 10.768, 12.654], [0.062, 0.041, 12.697], [3.096, 5.352, 12.672], [3.069, 8.914, 12.775], [-3.046, 8.921, 12.819], [6.166, 3.631, 12.818], [-0.008, 3.549, 12.778], [0.569, 5.69, 13.641], [3.63, 11.074, 13.66], [-2.459, 11.033, 13.705], [6.78, 5.736, 13.687], [0.932, 8.351, 13.549], [4.131, 13.74, 13.592], [4.056, 3.007, 13.737], [7.092, 8.358, 13.781], [-1.508, 7.311, 13.578], [1.546, 12.817, 13.57], [1.611, 1.953, 13.748], [4.586, 7.372, 13.787], [2.361, 6.785, 14.352], [-3.786, 6.698, 14.328], [-0.624, 12.222, 14.357], [-0.595, 1.483, 14.365], [5.142, 9.406, 14.388], [-0.823, 9.412, 14.277], [2.318, 14.822, 14.34], [2.186, 4.088, 14.337], [1.505, 10.763, 14.311], [-4.507, 10.439, 14.437], [4.634, 5.252, 14.408], [-1.591, 5.175, 14.312], [2.758, 9.076, 14.922], [-2.842, 8.629, 15.041], [6.358, 3.65, 15.023], [0.017, 3.735, 14.935], [3.688, 8.748, 16.944], [5.542, 5.296, 16.692], [1.428, 12.316, 16.408], [1.166, 7.502, 16.487], [3.293, 3.938, 16.499], [-0.876, 11.02, 16.44], [-1.174, 6.228, 16.52], [1.071, 2.473, 16.708], [-3.321, 10.12, 16.771], [-3.388, 4.907, 16.463], [-1.433, 1.209, 16.6], [-5.526, 8.409, 16.344], [1.375, 9.832, 16.61], [3.393, 6.362, 16.565], [5.41, 2.736, 16.716], [-1.12, 8.66, 16.688], [1.073, 5.048, 16.5], [3.142, 1.663, 15.518], [-3.395, 7.336, 16.732], [-1.264, 3.683, 16.639], [0.654, 0.163, 16.554], [3.635, 11.115, 16.144], [5.747, 7.721, 16.55], [7.734, 4.083, 16.742], [2.462, 10.628, 18.566], [4.547, 7.005, 18.634], [6.569, 3.433, 18.668], [0.139, 9.278, 18.617], [2.207, 5.708, 18.582], [4.196, 2.074, 18.581], [-2.198, 7.94, 18.665], [-0.117, 4.387, 18.597], [1.902, 0.819, 18.661], [-4.551, 6.597, 18.592], [-2.447, 3.02, 18.622], [-0.371, -0.549, 18.648], [2.312, 8.141, 18.674], [4.376, 4.543, 18.636], [0.256, 11.713, 18.595], [0.01, 6.822, 18.588], [2.062, 3.29, 18.682], [-2.04, 10.38, 18.69], [-2.324, 5.487, 18.614], [-0.261, 1.924, 18.637], [-4.409, 9.065, 18.618], [4.702, 9.537, 18.729], [6.723, 5.916, 18.65], [2.58, 13.068, 18.579], [3.486, 8.827, 20.64], [5.549, 5.254, 20.64], [1.424, 12.4, 20.64], [1.166, 7.488, 20.64], [3.229, 3.915, 20.64], [-0.897, 11.06, 20.64], [-1.155, 6.148, 20.64], [0.908, 2.575, 20.64], [-3.217, 9.72, 20.64], [-3.475, 4.808, 20.64], [-1.412, 1.235, 20.64], [-5.538, 8.381, 20.64], [1.295, 9.944, 20.64], [3.358, 6.371, 20.64], [5.42, 2.798, 20.64], [-1.026, 8.604, 20.64], [1.037, 5.031, 20.64], [3.1, 1.458, 20.64], [-3.346, 7.264, 20.64], [-1.284, 3.692, 20.64], [0.779, 0.119, 20.64], [3.615, 11.284, 20.64], [5.678, 7.711, 20.64], [7.741, 4.138, 20.64], [2.455, 10.614, 22.632], [4.518, 7.041, 22.632], [6.581, 3.468, 22.632], [0.135, 9.274, 22.632], [2.197, 5.701, 22.632], [4.26, 2.128, 22.632], [-2.186, 7.934, 22.632], [-0.123, 4.361, 22.632], [1.94, 0.789, 22.632], [-4.506, 6.594, 22.632], [-2.444, 3.022, 22.632], [-0.381, -0.551, 22.632], [2.326, 8.157, 22.632], [4.389, 4.585, 22.632], [0.264, 11.73, 22.632], [0.006, 6.818, 22.632], [2.068, 3.245, 22.632], [-2.057, 10.39, 22.632], [-2.315, 5.478, 22.632], [-0.252, 1.905, 22.632], [-4.378, 9.05, 22.632], [4.647, 9.497, 22.632], [6.71, 5.924, 22.632], [2.584, 13.07, 22.632]]}, "structure_relaxed_by_DFT": {"cell_angstrom": [[9.282, 5.359, 0.0], [-6.188, 10.718, 0.0], [0.0, 0.0, 28.132]], "elements": ["Co", "Co", "Co", "Co", "Si", "Si", "Si", "Si", "Si", "Si", "Si", "Si", "Si", "Si", "Si", "Si", "Co", "Co", "Co", "Co", "Co", "Co", "Co", "Co", "Co", "Co", "Co", "Co", "Si", "Si", "Si", "Si", "Co", "Co", "Co", "Co", "Si", "Si", "Si", "Si", "Si", "Si", "Si", "Si", "Si", "Si", "Si", "Si", "Co", "Co", "Co", "Co", "Co", "Co", "Co", "Co", "Co", "Co", "Co", "Co", "Si", "Si", "Si", "Si", "Co", "Co", "Co", "Co", "Si", "Si", "Si", "Si", "Si", "Si", "Si", "Si", "Si", "Si", "Si", "Si", "Co", "Co", "Co", "Co", "Co", "Co", "Co", "Co", "Co", "Co", "Co", "Co", "Si", "Si", "Si", "Si", "Co", "Co", "Co", "Co", "Si", "Si", "Si", "Si", "Si", "Si", "Si", "Si", "Si", "Si", "Si", "Si", "Co", "Co", "Co", "Co", "Co", "Co", "Co", "Co", "Co", "Co", "Co", "Co", "Si", "Si", "Si", "Si", "Al", "Al", "Al", "Al", "Al", "Al", "Al", "Al", "Al", "Al", "Al", "Al", "Co", "Co", "Co", "Co", "Co", "Co", "Co", "Co", "Co", "Co", "Co", "Co", "Al", "Al", "Al", "Al", "Al", "Al", "Al", "Al", "Al", "Al", "Al", "Al", "Co", "Co", "Co", "Co", "Co", "Co", "Co", "Co", "Co", "Co", "Co", "Co", "Al", "Al", "Al", "Al", "Al", "Al", "Al", "Al", "Al", "Al", "Al", "Al", "Co", "Co", "Co", "Co", "Co", "Co", "Co", "Co", "Co", "Co", "Co", "Co", "Al", "Al", "Al", "Al", "Al", "Al", "Al", "Al", "Al", "Al", "Al", "Al", "Co", "Co", "Co", "Co", "Co", "Co", "Co", "Co", "Co", "Co", "Co", "Co"], "positions_angstrom": [[3.093, 8.931, 5.5], [-3.095, 8.931, 5.5], [-0.001, 14.29, 5.5], [-0.001, 3.572, 5.5], [0.61, 5.624, 5.999], [3.705, 10.983, 5.999], [-2.484, 10.983, 5.999], [6.799, 5.624, 5.999], [1.01, 8.434, 5.998], [4.104, 13.793, 5.998], [4.104, 3.075, 5.998], [7.198, 8.434, 5.998], [-1.623, 7.375, 5.998], [1.471, 12.734, 5.998], [1.471, 2.016, 5.998], [4.565, 7.375, 5.998], [2.399, 6.751, 6.777], [-3.79, 6.751, 6.777], [-0.695, 12.11, 6.777], [-0.695, 1.392, 6.777], [5.328, 9.419, 6.777], [-0.86, 9.419, 6.777], [2.234, 14.778, 6.777], [2.234, 4.06, 6.777], [1.554, 10.622, 6.778], [-4.635, 10.622, 6.778], [4.648, 5.263, 6.778], [-1.54, 5.263, 6.778], [3.093, 8.931, 7.635], [-3.095, 8.931, 7.635], [-0.001, 14.29, 7.635], [-0.001, 3.572, 7.635], [-0.001, 7.145, 7.872], [3.094, 12.504, 7.872], [-3.095, 12.504, 7.872], [6.188, 7.145, 7.872], [0.58, 9.276, 8.521], [3.674, 14.635, 8.521], [3.674, 3.917, 8.521], [6.769, 9.276, 8.521], [-2.137, 6.582, 8.521], [0.957, 11.942, 8.521], [0.957, 1.223, 8.521], [4.052, 6.582, 8.521], [1.555, 5.576, 8.521], [4.649, 10.935, 8.521], [-1.539, 10.935, 8.521], [7.743, 5.576, 8.521], [2.446, 10.347, 9.318], [-3.742, 10.347, 9.318], [5.541, 4.988, 9.318], [-0.648, 4.988, 9.318], [2.192, 7.663, 9.318], [-3.996, 7.663, 9.318], [-0.902, 13.022, 9.318], [-0.902, 2.304, 9.318], [4.643, 8.785, 9.318], [-1.545, 8.785, 9.318], [1.549, 14.144, 9.318], [1.549, 3.426, 9.318], [0.0, 7.146, 10.128], [3.094, 12.505, 10.128], [3.094, 1.786, 10.128], [6.188, 7.146, 10.128], [-3.094, 5.359, 10.363], [0.0, 10.718, 10.363], [0.0, 0.0, 10.363], [3.094, 5.359, 10.363], [3.688, 7.451, 11.061], [-2.51, 7.456, 11.063], [0.578, 12.853, 11.07], [0.593, 2.094, 11.073], [4.063, 10.164, 11.067], [-2.113, 10.188, 11.065], [7.165, 4.841, 11.075], [0.979, 4.795, 11.065], [1.528, 9.16, 11.049], [-4.636, 9.165, 11.073], [4.615, 3.809, 11.075], [-1.586, 3.785, 11.066], [-0.651, 8.559, 11.804], [2.457, 13.957, 11.828], [2.442, 3.176, 11.878], [5.522, 8.528, 11.879], [-0.905, 5.856, 11.826], [2.194, 11.255, 11.835], [-3.964, 11.242, 11.881], [5.3, 5.898, 11.879], [1.55, 6.979, 11.813], [4.642, 12.358, 11.84], [-1.554, 12.387, 11.863], [7.714, 7.019, 11.898], [-3.161, 5.307, 12.669], [-0.004, 10.77, 12.649], [0.062, 0.047, 12.69], [3.099, 5.352, 12.658], [3.071, 8.901, 12.757], [-3.039, 8.927, 12.814], [6.15, 3.638, 12.814], [-0.019, 3.544, 12.759], [0.56, 5.687, 13.608], [3.633, 11.052, 13.646], [-2.45, 11.035, 13.694], [6.779, 5.733, 13.696], [0.931, 8.34, 13.534], [4.144, 13.752, 13.593], [4.063, 3.018, 13.747], [7.099, 8.38, 13.757], [-1.514, 7.313, 13.569], [1.548, 12.841, 13.566], [1.614, 1.964, 13.733], [4.559, 7.37, 13.746], [2.345, 6.759, 14.362], [-3.803, 6.689, 14.364], [-0.623, 12.222, 14.361], [-0.587, 1.493, 14.379], [5.119, 9.386, 14.406], [-0.801, 9.416, 14.284], [2.343, 14.838, 14.359], [2.197, 4.099, 14.344], [1.504, 10.803, 14.343], [-4.497, 10.454, 14.446], [4.615, 5.283, 14.426], [-1.605, 5.184, 14.314], [2.739, 9.072, 14.893], [-2.846, 8.644, 15.024], [6.362, 3.653, 15.005], [0.02, 3.754, 14.9], [3.703, 8.74, 16.899], [5.543, 5.269, 16.679], [1.424, 12.317, 16.405], [1.162, 7.51, 16.465], [3.291, 3.932, 16.485], [-0.873, 11.008, 16.425], [-1.17, 6.222, 16.492], [1.064, 2.451, 16.648], [-3.321, 10.142, 16.744], [-3.377, 4.894, 16.451], [-1.439, 1.176, 16.584], [-5.518, 8.397, 16.325], [1.381, 9.832, 16.589], [3.394, 6.356, 16.525], [5.403, 2.728, 16.679], [-1.124, 8.65, 16.665], [1.074, 5.07, 16.454], [3.166, 1.664, 15.526], [-3.389, 7.326, 16.698], [-1.26, 3.646, 16.59], [0.638, 0.139, 16.511], [3.647, 11.151, 16.163], [5.746, 7.687, 16.441], [7.738, 4.078, 16.715], [2.471, 10.614, 18.544], [4.549, 7.001, 18.598], [6.575, 3.416, 18.635], [0.141, 9.271, 18.589], [2.208, 5.7, 18.55], [4.209, 2.068, 18.554], [-2.198, 7.939, 18.636], [-0.107, 4.371, 18.556], [1.901, 0.817, 18.633], [-4.535, 6.59, 18.568], [-2.45, 3.009, 18.569], [-0.371, -0.563, 18.62], [2.321, 8.132, 18.623], [4.379, 4.538, 18.597], [0.263, 11.699, 18.554], [0.013, 6.808, 18.542], [2.073, 3.274, 18.618], [-2.041, 10.386, 18.651], [-2.31, 5.47, 18.57], [-0.259, 1.91, 18.586], [-4.406, 9.066, 18.579], [4.71, 9.532, 18.681], [6.72, 5.91, 18.612], [2.596, 13.046, 18.522], [3.489, 8.821, 20.606], [5.552, 5.249, 20.606], [1.427, 12.394, 20.606], [1.169, 7.482, 20.606], [3.232, 3.909, 20.606], [-0.894, 11.054, 20.606], [-1.152, 6.142, 20.606], [0.911, 2.569, 20.606], [-3.214, 9.714, 20.606], [-3.472, 4.802, 20.606], [-1.41, 1.229, 20.606], [-5.535, 8.375, 20.606], [1.298, 9.938, 20.606], [3.36, 6.365, 20.606], [5.423, 2.792, 20.606], [-1.023, 8.598, 20.606], [1.04, 5.025, 20.606], [3.102, 1.453, 20.606], [-3.343, 7.258, 20.606], [-1.281, 3.686, 20.606], [0.782, 0.113, 20.606], [3.618, 11.278, 20.606], [5.681, 7.705, 20.606], [7.744, 4.132, 20.606], [2.458, 10.608, 22.598], [4.521, 7.035, 22.598], [6.583, 3.462, 22.598], [0.137, 9.268, 22.598], [2.2, 5.695, 22.598], [4.263, 2.122, 22.598], [-2.183, 7.928, 22.598], [-0.12, 4.356, 22.598], [1.942, 0.783, 22.598], [-4.504, 6.588, 22.598], [-2.441, 3.016, 22.598], [-0.378, -0.557, 22.598], [2.329, 8.151, 22.598], [4.392, 4.579, 22.598], [0.266, 11.724, 22.598], [0.008, 6.812, 22.598], [2.071, 3.239, 22.598], [-2.054, 10.384, 22.598], [-2.312, 5.472, 22.598], [-0.249, 1.899, 22.598], [-4.375, 9.045, 22.598], [4.65, 9.491, 22.598], [6.712, 5.918, 22.598], [2.587, 13.064, 22.598]]}, "notes_on_the_results": {"warnings": ["The first layer has been pulled out of shape. For 1 of its 12 Co, the nearest atom of the film's other layers is 3.23 Å away, against 2.40 Å as it was laid. Parting the film just behind that layer wasn't calculated."]}, "run_times": ["search of a film's placings with PET-MAD (224 atoms): 232 s on 16 vCPUs (AMD EPYC).", "r²SCAN+rVV10 relaxation of a slab, 5 runs (96 to 224 atoms): 65 to 868 s each on 16 vCPUs (AMD EPYC)."]}